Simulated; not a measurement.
{"formula": "YCoGeH", "space_group": "P4/nmm", "property": "relaxed structure and formation energy", "method": {"name": "r²SCAN", "program": "dft", "known_error": "On magnetic metals in our tests, it missed measured formation enthalpies by 0.08 eV per atom and volumes by 2% on average. Its competing phases and elements may have used any of our builds. Put on one zero, their energies agreed within 0.13 meV per atom in nine of ten, but about one magnetic run in fifty ended in another state."}, "notes": ["A learned potential took the relaxation's first steps, and DFT finished it. No distortion of lower symmetry was looked for, except any that an order of spins or orbitals brings, so the crystal may be unstable against one.", "The hull is built from a list of measured and predicted phases of these elements, in the same method. Most of those were relaxed by a learned potential and then loosely by DFT, which in a few left the potential's cell as it was.", "In our tests the cohesive energies of 22 transition metals missed by 0.4 eV per atom on average, and a compound carries its elements' errors in proportion.", "The states at the Fermi level are averaged over about 0.1 eV.", "The formation energy leaves out zero-point energy, which matters with so much hydrogen.", "Our list of phases has no other structure of this formula, so none was compared."], "caution": "Some of these results are doubtful; see the notes after them.", "values": {"formation_energy_eV_per_atom": -0.673, "energy_above_hull_meV_per_atom": 0, "cohesive_energy_eV_per_atom": 4.44, "band_gap_eV": 0.0, "states_at_fermi_level_per_eV_per_atom": 0.34, "unenhanced_sommerfeld_coefficient_mJ_per_K2_per_mol_of_atoms": 0.81, "density_g_per_cm3": 6.57, "volume_Å3_per_atom": 13.99, "magnetic_order": "antiferromagnetic", "kind_of_order_is_decided_in_this_method": true, "net_moment_μB_per_formula_unit": 0.0, "dimensions_of_bonding": 3, "is_polar": false, "nearest_neighbours_Å": {"Y–H": 2.29, "Co–Ge": 2.33}, "neighbours": {"Y": "4 H at 2.29 Å, 4 Ge at 3.00 Å, 4 Co at 3.15 Å and 4 Y at 3.67 Å [1 more Ge at 3.62 Å]", "Co": "4 Ge at 2.33 Å, 4 Co at 2.75 Å and 4 Y at 3.15 Å", "Ge": "4 Co at 2.33 Å and 4 Y at 3.00 Å", "H": "4 Y at 2.29 Å [HY₄ tetrahedron, angles 106 to 116°]"}, "shortest_distances_of_other_pairs_Å": {"Ge–Ge": 3.76}, "lowest_mixture_of_other_formulas": [{"formula": "YCo2Ge2", "space_group": "I4/mmm", "share_of_atoms": 0.625, "formation_energy_eV_per_atom": -0.557, "structure_is_from": "the Materials Project"}, {"formula": "YH2", "space_group": "Fm-3m", "share_of_atoms": 0.375, "formation_energy_eV_per_atom": -0.799, "structure_is_from": "the Materials Project"}], "energy_above_that_mixture_meV_per_atom": -26}, "structure": {"origin_choice": 2, "cell": {"a": 3.895, "c": 7.376}, "sites": [["Y", "2c", 0.25, 0.25, 0.3356], ["Co", "2a", 0.75, 0.25, 0], ["Ge", "2c", 0.25, 0.25, 0.8262], ["H", "2b", 0.75, 0.25, 0.5]], "relaxed_in": "r²SCAN", "before_relaxation": {"source": "a calculated one from the Alexandria database", "space_group": "P4/nmm", "origin_choice": 2, "cell": {"a": 3.907, "c": 7.38}, "sites": [["Y", "2c", 0.25, 0.25, 0.3371], ["Co", "2a", 0.75, 0.25, 0], ["Ge", "2c", 0.25, 0.25, 0.8238], ["H", "2b", 0.75, 0.25, 0.5]]}}, "notes_on_the_results": {"notes": ["Through its 4 H, Y shares edges with 4 Y, and corners with 4 Y (Y–H–Y 116°). That count leaves out Co and Ge.", "The formation energy is relative to hcp Y (ferromagnetic in r²SCAN, unlike the real metal; the moments lower that metal by about 40 meV per Y atom), ferromagnetic fcc Co (lower in r²SCAN than its usual form), diamond Ge and H₂ molecules.", "The relaxed crystal is itself among the listed phases, one built by analogy with a form of CeCoGeH.", "DFT often gives a metal weak moments that the real one lacks, so this one's may not be real."]}, "run_times": {"relaxation_and_ground_state": ["The learned potential PET-OMat, first guess at the structure, which DFT may not use (8 atoms): 8 s on 4 vCPUs (Intel Xeon).", "r²SCAN single point, 12 runs: from 7 s (8 atoms, 384 k-points, light settings) to 46 s (16 atoms, 196 k-points, spin-polarised, light settings) on 4 vCPUs (Intel Xeon), summing to 3.8 min.", "r²SCAN single point, 5 runs (spin-polarised, light settings): from 21 s (16 atoms, 200 k-points) to 43 s (16 atoms, 250 k-points) on 16 vCPUs (Intel Xeon), summing to 2.5 min.", "r²SCAN relaxation, 2 runs (8 atoms, 384 k-points): 12 s (5 steps) and 18 s (6 steps) on 4 vCPUs (Intel Xeon).", "r²SCAN relaxation (8 atoms, 384 k-points, spin-polarised, 6 steps): 20 s on 16 vCPUs (Intel Xeon).", "r²SCAN single point with band energies (8 atoms, 810 k-points, bands at 175 k-points, spin-polarised): 26 s on 16 vCPUs (Intel Xeon).", "Together these used 70 vCPU-minutes."]}}